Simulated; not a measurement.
{"formula": "Ta6MnSn2", "space_group": "P-62m", "property": "magnetic ground state among collinear orders", "method": {"name": "r²SCAN", "program": "dft", "known_error": "On metals of V to Ni other than oxides and halides in our tests, it told rightly whether a magnet has a net moment or is an antiferromagnet in 82 of 96, made strong magnets' net moments 14% too large on average, and gave moments to 13 of 22 that have no magnetic order. Its competing phases and elements may have used any of our builds. Put on one zero, their energies agreed within 0.13 meV per atom in nine of ten, but about one magnetic run in fifty ended in another state."}, "notes": ["The moments are spins alone, and a site's is that within a sphere whose radius is about 0.4 of its atom's shortest bond.", "A label such as Ta1 counts that element's sites, in the structure's order.", "The values with spin–orbit coupling rest on a further run, with no atom moved and the spins started along c. All the others leave it out.", "The polarisation is averaged over about 0.1 eV.", "Moments that are too large can reverse the polarisation's sign, as they do in iron.", "r²SCAN puts grey tin, the reference for Sn, about 0.1 eV per atom too far below white tin, the metal (against the real difference in Mehl et al., arXiv:2010.07168). So a metal's formation energy can be about 0.1 eV too high for each Sn atom, as our fit to measured intermetallics also finds, with a wide scatter. That changes its energy above the hull only where elemental Sn is a competing phase.", "In our tests r²SCAN made most magnetic metals' net moments too large, a few by over half. A weak moment can be several times too large, and even a large one may not be real."], "caution": "Some of these results are doubtful; see the notes after them.", "structure": {"cell": {"a": 7.51, "c": 3.322}, "sites": [["Ta", "3f", 0.3849, 0, 0], ["Ta", "3g", 0.7522, 0, 0.5], ["Mn", "1a", 0, 0, 0], ["Sn", "2d", "1/3", "2/3", 0.5]], "relaxed_in": "r²SCAN", "starting_structure": "a calculated one from the Alexandria database"}, "values": {"magnetic_order": "ferromagnetic", "kind_of_order_is_decided_in_this_method": true, "net_moment_μB_per_formula_unit": 0.78, "magnetisation_T": 0.056, "site_moments_μB": {"Ta1": 0.04, "Ta2": -0.13, "Mn": 1.29}, "spin_polarisation_at_fermi_level_percent": 5, "with_spin_orbit": {"sizes_of_spin_moments_μB": {"Mn": 1.21}, "net_spin_moment_μB_per_formula_unit": 0.75}, "without_it_on_the_same_k_points": {"sizes_of_spin_moments_μB": {"Mn": 1.29}, "net_spin_moment_μB_per_formula_unit": 0.85}, "list_of_orders": [{"order": "parallel spins", "energy_meV_per_magnetic_atom": 0}, {"order": "spins opposed in 2/3 of the Mn–Mn pairs at 7.51 Å (0.9 μB on Mn)", "energy_meV_per_magnetic_atom": 14.1}, {"order": "no moments", "energy_meV_per_magnetic_atom": 36}]}, "ground_state": {"method": "r²SCAN", "program": "dft", "energy_above_hull_meV_per_atom": 119}, "notes_on_the_results": {"notes": ["By their coarse meshes of k-points, the list's energies can be several meV off.", "This is the lowest state found from 11 collinear starts. The list's distances and energies, per Mn, are from rougher runs with fewer k-points, on the structure relaxed from parallel spins. With the two compared states relaxed and with the full k-points, the best other state lies 16.8 meV per Mn higher."]}}